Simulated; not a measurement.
{"reaction": "[Au(OH)₄]⁻ + 2 H⁺ + 2 e⁻ ⇌ [Au(OH)₂]⁻ + 2 H₂O", "what": "Reduction of Au(III) with only water's ligands, at a net charge of −1, to Au(I), with a proton for each electron", "about": "An equilibrium in water at 25 °C and infinite dilution, of the sort that decides what wet etches, cleans and polishes dissolve and keep in solution. A complex here has one central atom, and is given in its lowest form found, with whatever number of bound waters that has. Ions and ligands are crossed to fill series, so many of these species would really precipitate, polymerise or react further, or form too slowly to be seen, and none of that is considered.", "series": ["Reduction of M(III) with only water's ligands, at a net charge of −1, to M(I), with a proton for each electron", "Reduction of Au(III) with only water's ligands, at a net charge of q, to Au(I), with a proton for each electron"], "method": {"solvent": "There are two models of the water, both inside a continuum. The fuller one gives each solute 12 explicit outer waters, beyond any that are bound to its centre. The other has no outer waters. The continuum has no hydrogen bonds, and hydrates small or highly charged ions too weakly, so without outer waters a reaction that neutralises charge is often too favourable by many powers of ten.", "structures": "The learned potential OrbMol-v2, with a cheap continuum and corrections from DFT, searched the number of bound waters, the donors, the protons' places, the shape and the conformation. The lowest forms were then relaxed in B3LYP-D4 by PySCF, in C-PCM water with SMD's radii, with def2-SVP on H to F, def2-TZVP on heavier atoms (less the main groups' f functions), and diffuse functions on N, chalcogens and halogens. They were ranked by their free energy in ωB97M-V, the main method, less 8 kJ/mol for each bound water, which is our estimate of its gain from outer waters. The lowest was given outer waters, as were any close second and any likely form with one or two more bound waters, which may last only among outer ones. The lowest of those was then taken, by that method and the potential's vibrations, or by DFT's own where those were in doubt. It's used in every method. The model with no outer waters uses the form from which that cluster was begun, which needn't be its own lowest. Except under its clusters, a species is described below as it is with no outer waters.", "outer_waters": "The learned potential searched about 250 arrangements of the outer waters on that form, and B3LYP-D4 relaxed the whole of the likeliest cluster in which the solute keeps its protons and ligands. Its vibrations are from one-sided differences of DFT's forces, less the potential's estimate of their anharmonic error. A solute X has the chemical potential of X(H₂O)₁₂, less that of (H₂O)₁₂ at a twelfth of the liquid's concentration. One minimum so stands for the liquid's many arrangements. Bound waters may come off as it relaxes, which leaves more than 12 outer ones, and those further ones are subtracted at water's own chemical potential. The solute's conformation isn't searched again among the waters, so it may keep an inner hydrogen bond that they would really open. A free ligand, or an ion with only water's ligands, usually has the mean of two or three independent searches. Any CCSD(T) value with outer waters is ωB97M-V's, plus what CCSD(T) changes in the reaction without them, in which each proton is for this counted as H₃O⁺ less H₂O. There is none if a species has another form among the waters.", "free_energies": "All methods share the terms for nuclear motion: a rigid rotor with B3LYP-D4's unscaled harmonic vibrations, from differences of its forces, with Grimme's free-rotor entropy for modes under about 100 cm⁻¹. Small imaginary wavenumbers, which waters' nearly free turns often give, count as real. The terms include the spin's multiplicity and the symmetry number, which for a complex and its clusters is that of its donors on the nearest ideal polyhedron, halved if it's chiral and its ligand isn't. A linear complex has the whole molecule's, if that is larger. Other forms, conformers and orbital degeneracy aren't counted. Solutes are at 1 mol/L, and water is the pure liquid.", "stand_ins": "So it searched again, with a closed-shell element standing in for the centre, for the forms and outer waters of [Au(OH)₄]⁻. DFT relaxed both results with the real element, and the second was taken if it was clearly lower or a new form.", "energies": "Final energies are single points by PySCF, in the def2-TZVPD basis with density fitting, in SMD's continuum of water at 25 °C, with SMD18's radii for Br and I and at least 2 Å for each metal. Elements past Kr have def2's scalar-relativistic core potentials, and there is no other relativity, no spin–orbit coupling and no counterpoise correction. The second continuum is C-PCM, with 1.2 times the van der Waals radii (1.32 Å for H, and at least 2.4 Å for metals) and no surface tensions. The values in a vacuum are on the same structures. There most ions with two or more negative charges don't bind their last electrons, which only the basis holds in. CCSD(T) is a composite estimate of its basis limit in a vacuum, with ωB97M-V's solvation energy added: Hartree–Fock in quadruple zeta, MP2's correlation extrapolated from triple and quadruple zeta (both by PySCF), and Psi4's DLPNO-CCSD(T) less its local MP2 in triple zeta, with its normal cut-offs, but for a tight one on pairs and looser ones on triples. The bases are jun-cc-pV(n+d)Z for H, B to F and Al to Cl, cc-pwCVnZ for the d block, and aug-cc-pwCVnZ less its highest diffuse shell for the heavier p block, with core potentials from Cu on. The d block's outer cores and the heavier p block's d shells are correlated, and other cores are frozen. On 14 small reactions of ours, the local approximation was 0.014 eV (0.6% of their mean size) from canonical CCSD(T) on average, and at most 0.04 eV (3%), and bound every complex a little too weakly.", "water": "With outer waters, a water molecule's chemical potential is the step from (H₂O)₁₂ to (H₂O)₁₃, by the means of about 16 searches of each. Without them, it's that of one molecule in the continuum, at 55.34 mol/L.", "electrons": "The electron is at the standard hydrogen electrode, with H₂ gas at 1 bar calculated in the same method.", "properties": "Charges, spins and Wiberg's bond orders are of ωB97M-V's orbitals in SMD, in intrinsic atomic orbitals that are built on the free atoms' Hartree–Fock orbitals. The frontier levels are that calculation's too, where the lowest empty one is often a diffuse state, and the dipole is about the centre of mass.", "tests": "Of 464 species that were searched again with twice the starts, 13 came out over 14 kJ/mol lower with outer waters, which is 2.5 powers of ten in a constant, and 13 as much higher. The largest fall was 25 kJ/mol. Of 925 searches of outer waters on ions that had several, 1 ended over 25 kJ/mol above their middle one, or the lower of two. Such a stray is left out, but wouldn't be noticed in a complex with a ligand, which nearly always has only one. In 189 reactions with no outer waters, ωB97M-V/def2-QZVPPD was 2.9 kJ/mol from the main method on average (4.2% of their free energies' mean size). In 189 reactions with no outer waters, ωB97M-V by Psi4 was 0.9 kJ/mol from the main method on average (1.3% of their free energies' mean size).", "runs": "The runs below include those on rival forms, whose warnings needn't apply to the forms that are used."}, "results": [{"model": "with 12 outer waters", "equation": "[Au(OH)₄]⁻ + 2 H⁺ + 2 e⁻ ⇌ [Au(OH)₂]⁻ + 2 H₂O", "known_error": "Against 76 potentials that were measured, or follow from measured constants, ωB97M-V's values with 12 outer waters were 0.20 V off on average (34% of their mean size), with a mean error of +0.12. The other methods' average misses were: PBE0-D3(BJ) 0.19, r²SCAN-D4 0.31, CCSD(T) 0.08 (on 12). Between like-charged cases that differ only in the ion or the ligand, the 104 changes were off by 35% of their measured mean size, and 96% of the 83 of 0.2 V or more had the right sign. Within one oxidation state, the 46 changes were off by 14% of their measured mean size, and 100% of the 35 of 0.2 V or more had the right sign. The check of ωB97M-V, whose marks were 0.3 V, 50% and 85%, was passed. For the 6 with this case's charges, the mean error was +0.17, with a standard deviation of 0.39. For the 47 with only water's ligands, the mean error was +0.14, with a standard deviation of 0.27. Too few have this ion to give an error for those.", "scatter": "Independent searches of one solute's outer waters scatter by about 6 kJ/mol, which here is a standard deviation of about 0.02 in the value.", "standard potential against the hydrogen electrode, in V": {"ωB97M-V": 1.1, "PBE0-D3(BJ)": 1.12, "r²SCAN-D4": 0.84, "CCSD(T)": 1.11}, "agreement": "The 4 methods agree in sign, and span 0.28, or 25% of ωB97M-V's value. They share the structures and the model of the water, whose errors aren't in that spread."}, {"model": "with no outer waters", "equation": "[Au(OH)₄]⁻ + 2 H⁺ + 2 e⁻ ⇌ [Au(OH)₂]⁻ + 2 H₂O", "known_error": "Against 76 potentials that were measured, or follow from measured constants, ωB97M-V's values with no outer waters were 0.47 V off on average (83% of their mean size), with a mean error of +0.43. The other methods' average misses were: PBE0-D3(BJ) 0.36, r²SCAN-D4 0.27, LC-ωPBE-D3(BJ) 0.44, CCSD(T) 0.29 (on 12). Between like-charged cases that differ only in the ion or the ligand, the 104 changes were off by 29% of their measured mean size, and 99% of the 83 of 0.2 V or more had the right sign. Within one oxidation state, the 46 changes were off by 18% of their measured mean size, and 100% of the 35 of 0.2 V or more had the right sign. The check of ωB97M-V, whose marks were 0.3 V, 50% and 85%, was missed. For the 6 with this case's charges, the mean error was +0.29, with a standard deviation of 0.45. For the 47 with only water's ligands, the mean error was +0.43, with a standard deviation of 0.37. Too few have this ion to give an error for those.", "standard potential against the hydrogen electrode, in V": {"ωB97M-V": 1.21, "PBE0-D3(BJ)": 1.18, "r²SCAN-D4": 0.93, "LC-ωPBE-D3(BJ)": 1.15, "CCSD(T)": 1.22}, "agreement": "The 5 methods agree in sign, and span 0.29, or 24% of ωB97M-V's value. They share the structures and the model of the water, whose errors aren't in that spread.", "in_another_continuum": {"ωB97M-V in C-PCM": 1.2}}], "change_per_unit_of_pH_V": -0.059, "free_energy's_parts_kJ_per_mol, with H₂ as the reductant": {"ωB97M-V energy in a vacuum": -177.8, "ωB97M-V SMD solvation": -49.4, "B3LYP-D4 nuclear motion, with spin and symmetry": -6.4, "total with no outer waters": -233.6, "ωB97M-V change to the model with outer waters": 21.0, "total with 12 outer waters": -212.6}, "species": [{"species": "[Au(OH)₄]⁻", "spin": "singlet", "spins_tried": ["singlet"], "coordination_number": 4, "shape": "square planar", "bonds_to_the_centre": [{"donor": "OH", "B3LYP-D4_lengths_Å": [2.002, 2.002, 2.002, 2.002], "ωB97M-V_bond_orders": [0.44, 0.44, 0.44, 0.44]}], "ωB97M-V_charges_e": {"Au": 1.44, "OH, on average": -0.61}, "most_positive_proton": {"on": "O", "ωB97M-V_charge_e": 0.387, "B3LYP-D4_bond_length_Å": 0.97}, "ωB97M-V_levels_eV": {"highest filled": -9.711, "lowest empty": 0.301}, "ωB97M-V_dipole_D": 5.33, "ωB97M-V_SMD_solvation_energy_kJ_per_mol": -293.2, "CCSD_T1_diagnostic": 0.0183, "B3LYP-D4_zero_point_energy_kJ_per_mol": 137.6, "B3LYP-D4_symmetric_stretch_of_the_bonds_to_the_centre_cm⁻¹": 555, "symmetry_number": 8, "searched": {"relaxations by the learned potential": 528, "constitutions ranked by DFT": 7, "forms that DFT began to relax": 15}, "B3LYP-D4_harmonic_wavenumbers_cm⁻¹": "63 165 180 206 213 220 228 231 309 535 547 548 555 926 952 971 1061 3770 3773 3774 3776", "B3LYP-D4_atoms_Å": "Au 0.000 0.000 0.000; O -0.395 1.806 0.770; O 1.931 0.353 0.394; O 0.511 -1.770 -0.784; O -1.958 -0.254 -0.330; H -1.348 1.944 0.651; H 2.399 -0.467 0.168; H -0.213 -2.389 -0.599; H -2.050 -0.966 -0.982", "its_clusters_with_outer_waters": [{"hydrogen_bonds_given_to_the_outer_waters": 4, "hydrogen_bonds_taken_from_them": 7, "ωB97M-V_charge_on_them_e": -0.39, "B3LYP-D4_bonds_to_the_centre_Å": {"OH": [2.002, 2.002, 2.002, 2.006]}, "ωB97M-V_chemical_potential_less_that_with_no_outer_waters_kJ_per_mol": -4.8}, {"hydrogen_bonds_given_to_the_outer_waters": 4, "hydrogen_bonds_taken_from_them": 8, "ωB97M-V_charge_on_them_e": -0.46, "B3LYP-D4_bonds_to_the_centre_Å": {"OH": [1.999, 2.002, 2.006, 2.006]}, "ωB97M-V_chemical_potential_less_that_with_no_outer_waters_kJ_per_mol": -12.8}, {"hydrogen_bonds_given_to_the_outer_waters": 3, "hydrogen_bonds_taken_from_them": 7, "ωB97M-V_charge_on_them_e": -0.41, "B3LYP-D4_bonds_to_the_centre_Å": {"OH": [1.993, 2.002, 2.004, 2.012]}, "ωB97M-V_chemical_potential_less_that_with_no_outer_waters_kJ_per_mol": -3.8}], "the_first_cluster's_B3LYP-D4_atoms_Å": "Au 0.000 0.000 0.000; O 0.149 1.912 0.577; O 1.943 -0.165 0.456; O 0.002 -1.907 -0.623; O -1.947 0.241 -0.397; H -0.748 2.299 0.553; H 2.150 -1.116 0.566; H -0.902 -2.285 -0.554; H -2.147 -0.175 -1.266; O 3.948 2.899 -0.972; H 4.474 3.655 -1.273; H 3.003 3.104 -1.208; O 1.360 0.979 -3.412; H 2.157 0.700 -2.886; H 1.699 1.214 -4.289; O -2.620 2.771 0.093; H -3.188 2.763 0.877; H -2.498 1.813 -0.146; O -3.369 -1.276 1.302; H -4.288 -0.970 1.284; H -2.870 -0.640 0.719; O 3.377 0.271 -1.760; H 2.829 0.131 -0.936; H 3.834 1.122 -1.597; O 3.556 1.747 1.595; H 3.784 2.235 0.777; H 2.941 1.046 1.274; O 4.022 -2.383 -2.012; H 3.940 -1.400 -1.965; H 4.950 -2.568 -1.803; O 0.108 -1.533 -3.327; H 0.529 -0.649 -3.423; H 0.169 -1.726 -2.356; O 2.329 -3.032 0.165; H 1.428 -2.777 -0.155; H 2.921 -2.874 -0.604; O -2.625 -3.057 -0.734; H -3.005 -2.543 0.014; H -2.757 -2.476 -1.512; O -2.518 -1.122 -2.787; H -1.600 -1.241 -3.150; H -3.063 -0.789 -3.514; O 1.312 3.155 -1.548; H 1.228 2.488 -2.262; H 0.890 2.720 -0.759"}, {"species": "[Au(OH)₂]⁻", "spin": "singlet", "coordination_number": 2, "shape": "linear", "bonds_to_the_centre": [{"donor": "OH", "B3LYP-D4_lengths_Å": [2.027, 2.027], "ωB97M-V_bond_orders": [0.41, 0.41]}], "ωB97M-V_charges_e": {"Au": 0.43, "OH, on average": -0.71}, "most_positive_proton": {"on": "O", "ωB97M-V_charge_e": 0.376, "B3LYP-D4_bond_length_Å": 0.969}, "ωB97M-V_levels_eV": {"highest filled": -9.038, "lowest empty": 1.169}, "ωB97M-V_dipole_D": 2.64, "ωB97M-V_SMD_solvation_energy_kJ_per_mol": -281.1, "CCSD_T1_diagnostic": 0.016, "B3LYP-D4_zero_point_energy_kJ_per_mol": 63.9, "B3LYP-D4_symmetric_stretch_of_the_bonds_to_the_centre_cm⁻¹": 503, "symmetry_number": 2, "searched": {"relaxations by the learned potential": 264, "constitutions ranked by DFT": 4, "forms that DFT began to relax": 6}, "B3LYP-D4_harmonic_wavenumbers_cm⁻¹": "107 176 177 504 511 818 822 3787 3788", "B3LYP-D4_atoms_Å": "Au 0.000 0.000 0.000; O -1.327 -1.172 -0.987; O 1.331 1.224 0.915; H 1.030 1.340 1.829; H -1.080 -2.092 -0.813", "its_clusters_with_outer_waters": [{"hydrogen_bonds_given_to_the_outer_waters": 1, "hydrogen_bonds_taken_from_them": 4, "ωB97M-V_charge_on_them_e": -0.35, "B3LYP-D4_bonds_to_the_centre_Å": {"OH": [2.021, 2.031]}, "ωB97M-V_chemical_potential_less_that_with_no_outer_waters_kJ_per_mol": -6.2}, {"hydrogen_bonds_given_to_the_outer_waters": 2, "hydrogen_bonds_taken_from_them": 4, "ωB97M-V_charge_on_them_e": -0.32, "B3LYP-D4_bonds_to_the_centre_Å": {"OH": [2.021, 2.03]}, "ωB97M-V_chemical_potential_less_that_with_no_outer_waters_kJ_per_mol": -3.0}, {"hydrogen_bonds_given_to_the_outer_waters": 2, "hydrogen_bonds_taken_from_them": 4, "ωB97M-V_charge_on_them_e": -0.33, "B3LYP-D4_bonds_to_the_centre_Å": {"OH": [2.024, 2.027]}, "ωB97M-V_chemical_potential_less_that_with_no_outer_waters_kJ_per_mol": -3.5}], "the_first_cluster's_B3LYP-D4_atoms_Å": "Au 0.000 0.000 0.000; O -1.021 -1.460 -0.974; O 1.033 1.511 0.857; H 0.920 1.499 1.831; H -1.091 -2.240 -0.404; O 0.215 3.948 0.283; H 1.025 4.350 -0.109; H 0.486 2.994 0.463; O -0.107 4.484 2.941; H 0.530 5.159 3.222; H 0.026 4.396 1.962; O -3.979 -1.936 -4.035; H -4.610 -1.445 -4.583; H -3.728 -1.309 -3.299; O -2.014 1.889 -3.163; H -1.953 2.625 -2.510; H -1.084 1.609 -3.334; O -1.609 -2.506 -5.261; H -1.524 -1.927 -6.033; H -2.493 -2.281 -4.871; O 0.566 0.984 -3.625; H 0.482 -0.006 -3.562; H 0.872 1.156 -4.528; O -1.972 3.953 -1.319; H -1.998 4.817 -1.757; H -1.155 3.975 -0.754; O 2.675 4.709 -0.800; H 3.039 3.822 -0.546; H 3.163 5.346 -0.255; O -3.213 -0.317 -2.032; H -2.448 -0.782 -1.597; H -2.808 0.495 -2.426; O 0.245 -1.694 -3.332; H -0.236 -1.690 -2.460; H -0.413 -1.993 -4.000; O 3.399 2.160 -0.117; H 4.067 2.084 0.581; H 2.538 1.860 0.304; O 0.589 1.899 3.643; H 0.374 2.850 3.481; H 1.408 1.912 4.161"}], "run_times": ["a search by a learned potential (OrbMol-v2, with a cheap continuum), with single points by B3LYP-D4 in C-PCM water in PySCF, 3 runs (3 to 9 atoms): 18 to 86 s each on 8 vCPUs (AMD EPYC).", "relaxation of the likeliest forms by B3LYP-D4 in C-PCM water, in PySCF, 6 runs (3 to 9 atoms): 17 to 232 s each on 4 vCPUs (AMD EPYC, Intel Xeon).", "a search by a learned potential (OrbMol-v2, with a cheap continuum), with single points and forces by B3LYP-D4 in C-PCM water in PySCF, 2 runs (8 to 9 atoms): 55 to 81 s each on 8 vCPUs (AMD EPYC).", "a search by a learned potential (OrbMol-v2, with a cheap continuum and a closed-shell stand-in for the centre), with single points and forces by B3LYP-D4 in C-PCM water in PySCF, 2 runs (9 atoms): 55 to 115 s each on 8 vCPUs (AMD EPYC).", "vibrations by B3LYP-D4 in C-PCM water, in PySCF, 4 runs (2 to 9 atoms): 5 to 134 s each on 4 vCPUs (AMD EPYC).", "def2-TZVPD single points in PySCF, in four functionals in SMD water, and in ωB97M-V also in C-PCM and a vacuum, 8 runs (2 to 9 atoms): 5 to 173 s each on 4 vCPUs (AMD EPYC, Intel Xeon).", "a search of outer waters by a learned potential (OrbMol-v2, with a cheap continuum), 6 runs (41 to 45 atoms): 365 to 664 s each on 32 vCPUs (AMD EPYC, Intel Xeon).", "relaxation with outer waters by B3LYP-D4 in C-PCM water, in PySCF, 9 runs (41 to 45 atoms): 406 to 900 s each on 16 vCPUs (AMD EPYC, Intel Xeon).", "a search of outer waters by a learned potential (OrbMol-v2, with a cheap continuum), with a closed-shell stand-in for the centre, 3 runs (45 atoms): 547 to 647 s each on 32 vCPUs (Intel Xeon).", "vibrations with outer waters by B3LYP-D4 in C-PCM water, in PySCF, 6 runs (41 to 45 atoms): 988 to 1,795 s each on 32 vCPUs (AMD EPYC, Intel Xeon).", "def2-TZVPD single points in PySCF, in three functionals in SMD water, 3 runs (45 atoms): 580 to 730 s each on 16 vCPUs (AMD EPYC).", "a search for forms with more bound waters by a learned potential (OrbMol-v2, with a cheap continuum), with single points by B3LYP-D4 in C-PCM water in PySCF (8 atoms): 24 s on 8 vCPUs (Intel Xeon).", "def2-TZVPD single points in PySCF, in three functionals in SMD water, 3 runs (41 atoms): 917 to 1,032 s each on 8 vCPUs (AMD EPYC).", "relaxation by B3LYP-D4 in C-PCM water, in PySCF (2 atoms): 17 s on 4 vCPUs (AMD EPYC)."]}